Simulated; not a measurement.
{"formula": "B4C", "space_group": "Cm", "property": "core-level shift in X-ray photoemission", "of": {"line": "B 1s", "reference": "ZrB₂, in space group 191"}, "method": {"name": "r²SCAN without spin–orbit coupling, with a core electron taken out of one atom in a supercell of 90 atoms, and the valence electrons relaxed (ΔSCF). Our own script subtracts the reference crystal's result", "program": "VASP 6.6.1, with our DFT code and pydefect 0.10.1 for a charged supercell's images", "known_error": "In our tests on 31 lines of mostly covalent crystals with a gap and no oxygen or halogen, it missed the measured shifts by 0.3 eV on average, usually too high, and by about 0.9 in diamond, AlN and ZnS, while in ionic oxides most shifts were about 1 eV too high."}, "notes": ["The hole leaves the supercell charged. The screening part includes a correction of +0.35 eV for its periodic images, with the electrons' permittivity of 6.7 to 6.9 that our DFT code gives in r²SCAN.", "Counted from the valence band's top, as the known error's measurements of such crystals are too, a shift tells as much of that top as of the atom's charge. Counted from the Fermi level, as most spectra are, the line would lie higher by up to that top's real distance from the conduction band. The top is r²SCAN's, whose error differs between kinds of state, so a small shift between two crystals with unlike tops may be the functional's.", "The sites of B are numbered as the structure lists them, and a value without a site is the mean over its atoms.", "A positive shift is a higher binding energy than the reference's. The initial-state part is from the level's depth in the ground state, and the screening part is positive where the hole is screened less well than in the reference. Satellites, vibrations and surfaces are left out.", "The level's depth is from the crystal's own cell, and the screening part from two runs of the supercell with the same settings, with the hole and without. There the hole's atom is a species of its own, and the others may have softer PAW files.", "The reference was calculated at its measured structure.", "The remaining notes are on the crystal's structure and ground state.", "The gap in r²SCAN is typically 20 to 30% too narrow, by our tests."], "values": {"binding_energy_from_the_valence_band_top_eV": 187.16, "binding_energy_shift_eV": -0.74, "initial_state_part_eV": -1.61, "screening_part_eV": 0.87, "binding_energy_from_the_valence_band_top_by_site_eV": {"B1": 187.35, "B2": 187.31, "B3": 186.84, "B4": 188.53, "B5": 186.56, "B6": 187.49, "B7": 186.96, "B8": 186.96}, "binding_energy_shift_by_site_eV": {"B1": -0.55, "B2": -0.59, "B3": -1.06, "B4": 0.63, "B5": -1.34, "B6": -0.41, "B7": -0.94, "B8": -0.94}, "initial_state_part_by_site_eV": {"B1": -1.44, "B2": -1.4, "B3": -1.92, "B4": -0.66, "B5": -2.13, "B6": -1.27, "B7": -1.79, "B8": -1.74}, "screening_part_by_site_eV": {"B1": 0.89, "B2": 0.81, "B3": 0.86, "B4": 1.29, "B5": 0.79, "B6": 0.86, "B7": 0.85, "B8": 0.8}, "counted_from": "the valence band's top", "reference_counted_from": "the Fermi level"}, "structure": {"cell": {"a": 8.753, "b": 5.594, "c": 5.045, "beta": 118.8}, "sites": [["B", "2a", 0, 0, 0], ["B", "2a", 0.1853, 0, 0.6569], ["B", "2a", 0.3835, 0, 0.6313], ["B", "2a", 0.694, 0, 0.8085], ["B", "4b", 0.0249, 0.1625, 0.324], ["B", "4b", 0.1327, 0.2567, 0.1186], ["B", "4b", 0.251, 0.2543, 0.5142], ["B", "4b", 0.3567, 0.161, 0.3041], ["C", "2a", 0.1965, 0, 0.9945], ["C", "2a", 0.5729, 0, 0.9234], ["C", "2a", 0.8176, 0, 0.701]], "relaxed_in": "r²SCAN", "starting_structure": "a calculated one from the Alexandria database"}, "ground_state": {"method": "r²SCAN", "program": "our DFT code", "energy_above_hull_meV_per_atom": 0, "magnetic_order": "none"}, "run_times": {"this_property": ["Our DFT code, r²SCAN DFPT permittivity and Born charges with their ground state (15 atoms, 80 k-points, 80-point k-mesh for the density and further k-points of its own for the field's response): 8 s on 16 vCPUs (AMD EPYC).", "pydefect, image-charge correction: 1 s on 4 vCPUs (AMD EPYC).", "Its runs, timed or not, include those on its reference."]}}